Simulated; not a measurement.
{"formula": "RuIr2Sn7", "space_group": "Fmm2", "property": "electric field gradients and quadrupole couplings", "method": {"name": "r²SCAN", "program": "dft", "known_error": "These runs use's own PAW data, which differ from the ground state's."}, "notes": ["The gradients are for atoms at rest. Vzz is the tensor's principal value of largest size. A coupling is the size of eQVzz/h, for the isotope's tabulated quadrupole moment Q (Stone, IAEA, INDC(NDS)-0833, 2021). A site's number counts its element's sites in the structure's order.", "Spin–orbit coupling is left out, which can move the gradients at and beside Ir and Sn. In our tests it moved some heavy elements' by next to nothing, and Bi's in Bi₂Se₃ by over half."], "caution": "Some of these results are doubtful; see the notes after them.", "values": {"sites": {"Ru": {"Vzz_1e21_V_per_m2": -3.76, "asymmetry": 0.05, "isotope": "101Ru", "quadrupole_coupling_size_MHz": 41.9, "highest_NQR_line_MHz": 12.6}, "Ir1": {"Vzz_1e21_V_per_m2": -9.53, "asymmetry": 0.05, "Vzz_axis": "towards a neighbouring Ru", "isotope": "191Ir", "quadrupole_coupling_size_MHz": 188, "highest_NQR_line_MHz": 94.0}, "Ir2": {"Vzz_1e21_V_per_m2": -5.72, "asymmetry": 0.02, "Vzz_axis": "along a (towards a neighbouring Ir)", "isotope": "191Ir", "quadrupole_coupling_size_MHz": 113, "highest_NQR_line_MHz": 56.5}, "Sn1": {"Vzz_1e21_V_per_m2": -17.6, "asymmetry": 0.02}, "Sn2": {"Vzz_1e21_V_per_m2": -16.6, "asymmetry": 0.3}, "Sn3": {"Vzz_1e21_V_per_m2": -16.6, "asymmetry": 0.09}, "Sn4": {"Vzz_1e21_V_per_m2": 5.66, "asymmetry": 0.9}, "Sn5": {"Vzz_1e21_V_per_m2": 2.95, "asymmetry": 0.28}, "Sn6": {"Vzz_1e21_V_per_m2": -5.31, "asymmetry": 0.65}}}, "structure": {"cell": {"a": 9.432, "b": 13.29, "c": 13.302}, "sites": [["Ru", "8c", 0, 0.173, 0], ["Ir", "8c", 0, 0.1702, 0.3431], ["Ir", "8d", 0.1565, 0, 0.673], ["Sn", "8b", 0.25, 0.25, 0.4254], ["Sn", "8c", 0, 0.1246, 0.8001], ["Sn", "8c", 0, 0.1265, 0.5489], ["Sn", "8d", 0.1609, 0, 0.0088], ["Sn", "8d", 0.1642, 0, 0.3366], ["Sn", "16e", 0.1622, 0.1639, 0.171]], "relaxed_in": "r²SCAN", "starting_structure": "a guess, made by putting other elements into another crystal's structure, and relaxing or resizing it with learned potentials"}, "ground_state": {"method": "r²SCAN", "program": "dft", "energy_above_hull_meV_per_atom": 0, "magnetic_order": "none"}, "notes_on_the_results": {"notes": ["By Löwdin's projections in the DFT code, Ir1's d orbitals hold 8.18 electrons, and dxy + dx²−y² − (dxz + dyz)/2 − dz² is −0.04, with z along the axis of Vzz; Ir2's d orbitals hold 8.18 electrons, and dxy + dx²−y² − (dxz + dyz)/2 − dz² is −0.03, with z along the axis of Vzz. These counts move charge from anions to cations, so they compare only between sites with like neighbours, and to about 0.03 electron. A positive imbalance makes Vzz more positive, but uneven p orbitals, which aren't counted, often outweigh it.", "The gradient at Ir1 and Ir2 is less sure than the known error says.", "At Ru, Sn1, Sn2, Sn3, Sn4, Sn5 and Sn6, a coarser mesh of k-points may change the gradient by up to a quarter, or by 0.04 × 10²¹ V/m² where it is small.", "Where the asymmetry is near 1, Vzz's sign and axis say little."]}, "run_times": {"this_property": ["r²SCAN single point with electric field gradients (20 atoms, 8×8×8 k-mesh): 2.9 min on 16 vCPUs (Intel Xeon).", "r²SCAN single point with electric field gradients on a coarser k-mesh as a check (20 atoms, 6×6×6 k-mesh): 3.6 min on 4 vCPUs (Intel Xeon).", "r²SCAN single point (20 atoms, 6×6×6 k-mesh): 49 s on 16 vCPUs (Intel Xeon).", "Together these used 73 vCPU-minutes."]}}